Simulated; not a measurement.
{"formula": "Rb3NbPo2Se2", "space_group": "Fmm2", "property": "effective masses", "method": {"name": "r²SCAN+rVV10 without spin–orbit coupling or phonons, as the bare bands' conductivity masses, averaged over each edge's carriers at 300 K", "program": "The DFT code and BoltzTraP2 26.3.1", "known_error": "Without spin–orbit coupling, masses in compounds of Tl, Pb, Bi, Po or At can be far off, and in our tests on two lead chalcogenides were about four times the measured ones or more."}, "notes": ["A carrier's mass is the harmonic mean over directions.", "The distance to the next band is the least at one k-point, among the states within 0.1 eV of the edge.", "Spin–orbit coupling on its heavy atoms can change the masses markedly.", "Coordinates of k are in the reciprocal axes of the conventional cell.", "The remaining notes are on the crystal's structure and ground state.", "Nearly all the compounds of Po from which the hull is built are copies of like elements' compounds, so a missing competing phase is likelier than usual.", "Without spin–orbit coupling, the gap in r²SCAN+rVV10 of a compound of Pb, Bi or Po can be far wider than the real one, as it is in PbTe and Bi₂Te₃.", "With spin–orbit coupling a gap in r²SCAN+rVV10 is usually too narrow, so it needn't be nearer the real one than the gap without."], "structure": {"cell": {"a": 11.376, "b": 12.761, "c": 8.859}, "sites": [["Rb", "4a", 0, 0, 0], ["Rb", "8b", 0.25, 0.25, 0.0956], ["Nb", "4a", 0, 0, 0.5211], ["Po", "8c", 0, 0.1781, 0.3478], ["Se", "8d", 0.1704, 0, 0.6772]], "relaxed_in": "r²SCAN+rVV10", "starting_structure": "a guess, made by putting other elements into another crystal's structure, with its cell estimated from like compounds, by learned potentials and a fit to DFT's volumes"}, "values": {"electron_mass_mₑ": 1.1, "electron_masses_by_direction_mₑ": {"along b": 0.66, "along a": 1.3, "along c": 1.9}, "electron_density_of_states_mass_mₑ": 1.1, "effective_density_of_conduction_states_at_300_K_per_cm3": 3e+19, "conduction_bottom_at": "zone-boundary point k = (0, 0, 1)", "distance_to_the_next_conduction_band_eV": 0.11, "hole_mass_mₑ": 0.92, "hole_masses_by_direction_mₑ": {"along b": 0.52, "along c": 0.87, "along a": 5.4}, "hole_density_of_states_mass_mₑ": 1.2, "effective_density_of_valence_states_at_300_K_per_cm3": 3.3e+19, "valence_top_at": "zone-boundary point k = (0, 0, 1)", "distance_to_the_next_valence_band_eV": 0.25}, "ground_state": {"method": "r²SCAN+rVV10", "program": "dft", "energy_above_hull_meV_per_atom": 59, "magnetic_order": "none"}, "run_times": {"this_property": ["r²SCAN+rVV10 single point with band energies (8 atoms, 32 k-points, bands at 42 k-points): 78 s on 4 vCPUs (Intel Xeon).", "r²SCAN+rVV10 single point with band energies, 4 runs (8 atoms, 32 k-points): from 35 s (bands at 133 k-points) to 86 s (bands at 320 k-points) on 16 vCPUs (Intel Xeon), summing to 4.5 min.", "BoltzTraP2, band interpolation and Boltzmann transport (8 atoms, 5 bands, 379 irreducible k-points): 4 s on 4 vCPUs (AMD EPYC).", "Together these used 77 vCPU-minutes."]}}